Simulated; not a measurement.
{"formula": "EuHBr", "space_group": "P4/nmm", "property": "magnetic ground state among collinear orders", "method": {"name": "r²SCAN", "program": "dft", "known_error": "On compounds whose moments are Eu's in our tests, it told rightly whether a magnet has a net moment or is an antiferromagnet in 40 of 65, gave a net moment to 25 of the 51 antiferromagnets, and gave moments to all 6 that have no magnetic order. Its competing phases and elements may have used one too. Put on one zero, their energies agreed within 0.13 meV per atom in nine of ten, but about one magnetic run in fifty ended in another state."}, "notes": ["The moments are spins alone, and a site's is that within a sphere whose radius is about 0.4 of its atom's shortest bond.", "r²SCAN can make the volume of a compound of divalent Eu 5% too small.", "r²SCAN puts europium's filled 4f states too high, so the real gap may be much wider than r²SCAN's."], "caution": "Some of these results are doubtful; see the notes after them.", "values": {"magnetic_order": "ferromagnetic", "kind_of_order_is_decided_in_this_method": true, "net_moment_μB_per_formula_unit": 7.0, "magnetisation_T": 1.31, "site_moments_μB": {"Eu": 6.73}, "list_of_orders": [{"order": "parallel spins", "energy_meV_per_magnetic_atom": 0}, {"order": "spins opposed in none of the Eu–Eu pairs at 3.97 Å, all at 5.45 Å, none at 5.85 Å and all at 7.27 Å", "energy_meV_per_magnetic_atom": 2.2}, {"order": "spins opposed in 1/4 of the Eu–Eu pairs at 3.97 Å, 1/4 at 5.45 Å, half at 5.85 Å and none at 7.27 Å", "energy_meV_per_magnetic_atom": 3.2}, {"order": "spins opposed in half of the Eu–Eu pairs at 3.97 Å, half at 5.45 Å, all at 5.85 Å and none at 7.27 Å", "energy_meV_per_magnetic_atom": 5.5}]}, "structure": {"origin_choice": 2, "cell": {"a": 4.138, "c": 7.271}, "sites": [["Eu", "2c", 0.25, 0.25, 0.1841], ["H", "2a", 0.75, 0.25, 0], ["Br", "2c", 0.25, 0.25, 0.6541]], "relaxed_in": "r²SCAN", "starting_structure": "a calculated one from the Open Quantum Materials Database"}, "ground_state": {"method": "r²SCAN", "program": "dft", "energy_above_hull_meV_per_atom": 0}, "notes_on_the_results": {"notes": ["By their coarse meshes of k-points, the list's energies can be several meV off.", "The pairs that Br bridges at over 140° are Eu–Br–Eu at 7.27 Å (180°).", "This is the lowest state found from nine collinear starts. The list's distances and energies, per Eu, are from rougher runs with fewer k-points, on the structure relaxed from parallel spins. With the full k-points, and relaxed only where that promised a gain, the best other state lies 2.2 meV per Eu higher. The list leaves out further states, from +5.7 up."]}}